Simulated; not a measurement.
{"material": "amorphous Sb₄₀Se₃₈S₂₂", "nominal_atomic_percent": {"S": 22.0, "Sb": 40.0, "Se": 38.0}, "how_its_cells_were_made": "A learned potential (a NEP) cooled 6 melts of about 100 atoms (starting temperature 1200 K) at 0.7 K/ps, under 0.3 GPa, and another, PET-MAD, annealed them. VASP, in r²SCAN+rVV10 without spin, then relaxed each glass's atoms and volume at 0 K. The melts were cooled under a load, which was chosen to bring six trial glasses near their measured densities. So fast a quench leaves more disorder than a real glass has, and the composition may really crystallise or unmix.", "cell": "Number 2 of 6. One cell's values scatter about the glass's.", "atoms_in_the_cell": {"S": 22, "Sb": 40, "Se": 38}, "structure": {"method": "A learned potential's quench, last relaxed in r²SCAN+rVV10 by our DFT code.", "cubic_cell_side_angstrom": 14.459, "positions_angstrom": {"S": [[14.13, 5.83, 3.84], [10.64, 5.55, 13.9], [13.1, 14.31, 6.42], [5.39, 13.59, 1.89], [2.22, 13.39, 4.55], [5.34, 2.72, 0.62], [9.65, 4.86, 9.71], [7.87, 11.62, 14.26], [9.11, 12.24, 8.16], [2.24, 7.55, 11.21], [2.67, 3.8, 10.23], [0.21, 14.09, 0.71], [7.98, 12.66, 4.42], [2.31, 9.62, 5.25], [13.62, 13.93, 9.99], [10.12, 8.1, 8.38], [1.82, 8.28, 1.9], [4.82, 6.72, 14.25], [10.49, 10.77, 2.61], [2.1, 3.88, 1.46], [4.34, 6.43, 5.38], [5.2, 1.8, 11.15]], "Sb": [[9.52, 6.92, 6.33], [8.5, 7.03, 9.93], [6.4, 9.66, 13.87], [7.08, 5.75, 14.39], [2.88, 10.28, 2.94], [9.98, 13.17, 10.27], [1.03, 12.77, 13.21], [1.48, 8.69, 9.14], [11.24, 3.29, 4.81], [11.13, 11.66, 4.86], [8.01, 2.98, 10.04], [2.25, 4.21, 3.98], [5.58, 8.61, 5.63], [6.72, 12.73, 8.75], [10.99, 3.45, 12.59], [9.31, 0.5, 6.88], [13.99, 6.31, 6.27], [9.06, 13.48, 2.35], [5.91, 4.49, 5.58], [3.86, 10.49, 11.23], [4.63, 5.74, 9.08], [14.14, 8.24, 3.2], [14.27, 13.75, 4.28], [12.16, 4.69, 1.16], [14.44, 2.43, 6.88], [6.06, 14.19, 4.28], [2.83, 11.83, 6.36], [0.3, 7.7, 12.83], [4.05, 3.55, 12.36], [10.11, 10.81, 13.75], [12.71, 10.67, 11.0], [4.51, 6.54, 2.26], [10.25, 8.27, 2.78], [1.12, 1.04, 10.17], [6.78, 0.71, 0.59], [12.89, 12.46, 1.15], [0.52, 5.02, 10.34], [14.26, 12.62, 8.04], [3.23, 1.72, 1.46], [4.61, 14.23, 12.62]], "Se": [[3.89, 9.52, 8.68], [1.45, 4.73, 7.06], [0.09, 5.1, 12.92], [12.48, 7.94, 1.24], [6.37, 9.76, 11.28], [11.66, 2.24, 0.32], [10.2, 1.42, 9.15], [11.19, 14.07, 3.67], [3.91, 13.06, 10.4], [6.97, 5.8, 2.55], [0.45, 2.35, 4.25], [8.59, 2.5, 12.55], [12.25, 10.99, 8.41], [12.87, 8.04, 11.07], [4.37, 2.68, 4.36], [4.95, 3.53, 7.79], [2.48, 1.26, 13.34], [14.17, 10.7, 14.14], [9.9, 10.45, 11.17], [11.47, 8.34, 5.1], [1.98, 0.95, 7.72], [7.54, 13.69, 11.0], [6.75, 0.57, 7.42], [6.78, 6.9, 7.91], [5.26, 9.07, 2.89], [8.1, 1.47, 2.72], [11.94, 4.83, 6.86], [8.94, 2.98, 5.92], [6.09, 5.18, 11.16], [3.33, 11.95, 13.99], [13.69, 11.23, 4.75], [0.97, 10.94, 10.24], [8.38, 7.99, 13.96], [11.09, 13.24, 13.81], [5.21, 11.82, 5.36], [13.67, 2.79, 10.0], [10.28, 4.91, 3.04], [8.11, 8.75, 5.0]]}}, "density": {"method": "The volume that VASP's r²SCAN+rVV10 gave after the learned potential's quench.", "known_error": "It was about 4% under the measured density in 32 chalcogenide glasses and films.", "g_per_cm3": 4.71}, "thermal_conductivity": {"method": "Calculated by the harmonic theory of Allen and Feldman, in r²SCAN+rVV10 without spin, by our plane-wave PAW DFT code. That relaxed the cell's atoms again at its volume, to 0.003 eV/Å, and found its force constants by perturbation theory, at 300 eV and Γ. They were interpolated to 4×4×4 wavevectors, with the long-ranged forces of the Born charges. A mode's diffusivity sums its couplings to the others by the heat flux, and we gave that sum's delta function a Gaussian's standard deviation of 0.38 meV, which is four spacings of the lower half of the modes. The modes have Bose–Einstein statistics, and the structure is frozen at every temperature. Anharmonicity, the long free paths of sound waves, any electrons' heat and a film's interfaces are left out.", "known_error": "It usually reads low, and it failed its check on changes. For about 35 chalcogenide glasses and films at room temperature, it gave a median of about 0.75 of the measured value, and 0.6 to 1.15 for eight in ten. Most bulk selenides read about 0.7, as did Ge₂Sb₂Te₅, the best-measured film, while one laboratory's films and two Te-rich glasses mostly read high. It followed the changes among bulk Ge–Ga–Se glasses, but among like tellurides it did worse than assuming none. Other temperatures are unchecked, and many such glasses soften or crystallise below 600 K.", "cautions": ["Some of these results are doubtful; see the notes after them."], "at_300_k_w_per_m_k": 0.17, "along_x_y_and_z_at_300_k_w_per_m_k": [0.183, 0.163, 0.163], "by_temperature_w_per_m_k": {"100 K": 0.15, "150 K": 0.161, "200 K": 0.166, "250 K": 0.168, "300 K": 0.17, "400 K": 0.171, "500 K": 0.172, "600 K": 0.172}, "notes_on_the_results": {"cautions": ["In this cell, some interpolated modes away from Γ are imaginary, and are left out."]}}, "dielectric_response": {"method": "Perturbation theory in r²SCAN+rVV10 by our DFT code, on one shifted k-point, with the ions' part from the harmonic modes at Γ. One soft mode can dominate that part in a cell.", "known_error": "These weren't checked against measurements, and defect levels in a quenched cell's gap can inflate them. In 99 chalcogenide cells the electronic constant was a median 6% above that of a method in VASP, and the static one 9%. In this cell, the program warned that the k-points may be too few for this response.", "electronic_dielectric_constant": 8.76, "static_dielectric_constant": 40.2, "mean_born_charges_e": {"S": -2.15, "Sb": 3.13, "Se": -2.05}}, "run_times": ["r²SCAN+rVV10 relaxation, perturbation theory with a field and Allen–Feldman sums in our DFT code (100 atoms): 1,027 s on 16 vCPUs (AMD EPYC)."]}